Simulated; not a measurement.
{"formula": "Ca12Bi4PN3", "space_group": "Im-3m", "property": "spin–orbit splittings at the band edges", "method": {"name": "r²SCAN with spin–orbit coupling", "program": "dft", "known_error": "In our tests on 11 semiconductors with no atom heavier than tellurium, r²SCAN's split-off energies were typically 5% under the measured ones (in Carrier and Wei, arXiv:cond-mat/0403409), while its gaps are usually too narrow, and its spin splittings have had only one test against measurement (Sakano et al., arXiv:1205.3005)."}, "notes": ["The bands, and so the gap, were made self-consistent with spin–orbit coupling, with no atom moved.", "The crystal has an inversion, which with time reversal keeps every level twofold, so no band's spins are split.", "The remaining notes are on the crystal's structure and ground state.", "The ground state's two gaps alone don't show whether spin–orbit coupling has inverted the bands.", "Without spin–orbit coupling, the gap in r²SCAN+rVV10 of a compound of Pb, Bi or Po can be far wider than the real one, as it is in PbTe and Bi₂Te₃.", "With spin–orbit coupling a gap in r²SCAN+rVV10 is usually too narrow, unless the bands are inverted, so it needn't be nearer the real one than the gap without."], "caution": "Some of these results are doubtful; see the notes after them.", "values": {"r²SCAN_gap_without_the_coupling_eV": 0.66, "r²SCAN_gap_with_the_coupling_eV": 0.32, "valence_top_at": "Γ", "conduction_bottom_at": "Γ", "valence_spin_splitting_meV": 0, "valence_spin_splitting_coefficient_α_eV_Å": 0, "conduction_spin_splitting_meV": 0, "conduction_spin_splitting_coefficient_α_eV_Å": 0}, "structure": {"cell": {"a": 9.985}, "sites": [["Ca", "12d", 0.25, 0, 0.5], ["Ca", "12e", 0.2666, 0, 0], ["Bi", "8c", 0.25, 0.25, 0.25], ["P", "2a", 0, 0, 0], ["N", "6b", 0, 0.5, 0.5]], "relaxed_in": "r²SCAN+rVV10", "starting_structure": "a calculated one from the Alexandria database"}, "ground_state": {"method": "r²SCAN+rVV10", "program": "dft", "energy_above_hull_meV_per_atom": 30, "magnetic_order": "none"}, "notes_on_the_results": {"notes": ["In so narrow a gap the coupling may have inverted the bands, which this calculation doesn't check.", "Without the coupling, the valence edge at Γ is a threefold level. With it, the second pair of levels there lies under 1 meV lower than the first, and the third 866 meV lower. The closest fit to one threefold level has a split-off energy of 866 meV. That doesn't count as a value, since without the coupling another level lies 1.20 eV lower, and the coupling here may be strong enough to mingle the two.", "Without the coupling, the conduction edge isn't a threefold level that lies clear of the other bands, so it gets no split-off energy."]}, "run_times": {"this_property": ["r²SCAN single point, 2 runs (20 atoms): 13 s (3×3×3 k-mesh) and 23 s (5×5×5 k-mesh) on 4 vCPUs (AMD EPYC).", "r²SCAN single point with band energies (20 atoms, 4×4×4 k-mesh, bands at 32 k-points): 12 s on 16 vCPUs (AMD EPYC).", "r²SCAN single point with band energies (20 atoms, 4×4×4 k-mesh, bands at 2 k-points): 20 s on 4 vCPUs (AMD EPYC).", "r²SCAN+SOC single point with band energies (20 atoms, 32 k-points, with a search for the band edges over many further k-points): 69 s on 16 vCPUs (Intel Xeon).", "Together these used 25 vCPU-minutes."]}}